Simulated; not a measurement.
{"formula": "K2Mo2O7", "space_group": "P-1", "property": "the electronic and static permittivities, Born charges and optical vibrations at Γ", "method": {"name": "the dielectric response, starting from the crystal as relaxed in B3LYP", "program": "our DFT code", "run_in": "B3LYP", "as_run": ["Our DFT code calculated the response to a field and the vibrations at Γ by perturbation theory in B3LYP, for the relaxed crystal. The force constants come from a coarser k-mesh than usual, and are corrected by the change that r²SCAN shows between the two."], "by_quantity": ["birefringence: B3LYP, of the electrons alone, at long wavelengths; in size", "refractive index: B3LYP, of the electrons alone, at long wavelengths"], "in_general": "Perturbation theory gives the electronic permittivity and, except in most magnets, the Born charges. Where it can't take the ground state's functional, another stands in. Harmonic vibrations give the ions' part. Against measurements, r²SCAN's electronic permittivity was typically 5% off (HSE06's 2%), at worst 31% high or 66% low, and the top frequency 3%. Across 120 crystals, r²SCAN's static permittivity was typically 4% off below 20, and 21% above. Our DFT code gives the electrons' response and force constants. A repeat uses VASP. Our own scripts take slopes where runs give only forces or Berry phases, impose symmetry and sum rules, find the modes, and apply Gonze and Lee's formulas."}, "notes": ["Our DFT code calculated the response to a field and the vibrations at Γ by perturbation theory in B3LYP, for the relaxed crystal. The force constants come from a coarser k-mesh than usual, and are corrected by the change that r²SCAN shows between the two."], "structure": {"cell": {"a": 7.072, "b": 7.403, "c": 7.75, "alpha": 81.21, "beta": 69.32, "gamma": 85.75}, "sites": [["K", "2i", 0.2008, 0.3435, 0.3343], ["K", "2i", 0.2491, 0.8803, 0.0661], ["Mo", "2i", 0.2652, 0.4065, 0.7974], ["Mo", "2i", 0.3272, 0.8512, 0.5549], ["O", "2i", -0.0067, 0.5973, 0.1604], ["O", "2i", 0.1327, 0.9543, 0.7174], ["O", "2i", 0.2034, 0.7217, 0.4601], ["O", "2i", 0.3316, 0.2725, 0.9742], ["O", "2i", 0.3532, 0.6411, 0.7608], ["O", "2i", 0.3888, 0.311, 0.5909], ["O", "2i", 0.4324, 0.0351, 0.3677]], "relaxed_in": "B3LYP", "starting_structure": "a measured one from the Crystallography Open Database"}, "values": {"electronic_permittivity": 2.89, "static_permittivity": 11.8, "refractive_index": 1.7, "birefringence": 0.186, "lowest_optical_vibration_at_Γ_in_cm⁻¹": 44, "highest_vibration_at_Γ_without_the_longitudinal_shift_in_cm⁻¹": 956, "highest_vibration_at_Γ_with_the_longitudinal_shift_in_cm⁻¹": 965}, "notes_on_the_results": {"notes": ["Electronic permittivity ε∞, with the ions held: principal values of 2.56, 2.91 and 3.19, with a mean of 2.89. Well below the gap and above the vibrations, the mean gives a refractive index of 1.700, and the birefringence is 0.186.", "Born charges in e, as means over directions, with their range over an element's sites: K +1.28 to +1.35, Mo +4.04 to +4.93, O −2.06 to −1.43.", "Static permittivity, with the ions free and the cell held: principal values of 6.91, 10.1 and 18.3, with a mean of 11.8. Of the 8.90 that the ions add to the mean, 2.47 comes from the vibration at 62 cm⁻¹ (kinetic energy 49% K, 37% O and 13% Mo), 1.23 from that at 70 cm⁻¹ (80% K and 11% O) and 1.23 from that at 77 cm⁻¹ (84% K). The polar vibrations' mean frequency, weighted by what each adds and taken over inverse squares, is 84 cm⁻¹.", "Optical vibrations at Γ, without the longitudinal shift, run from 44 to 956 cm⁻¹, and number 63. The lowest one's kinetic energy is 48% K, 31% O and 21% Mo, and the highest one's 91% O. With the field that a long polar wave brings, the highest frequency in any direction is 965 cm⁻¹."]}, "run_times": {"this_calculation": ["Our DFT code, B3LYP DFPT Γ-point phonons with their ground state (22 atoms, 12 k-points): 1.7 h on 16 vCPUs (AMD EPYC).", "Our DFT code, r²SCAN DFPT Γ-point phonons with their ground state, 2 runs (22 atoms): 21 s (12 k-points) and 51 s (36 k-points) on 16 vCPUs (AMD EPYC).", "Our DFT code, B3LYP single point (22 atoms, 8 k-points): 16 s on 16 vCPUs (Intel Xeon).", "Our DFT code, B3LYP DFPT permittivity and Born charges with their ground state (22 atoms, 8 k-points): 3.5 min on 16 vCPUs (AMD EPYC).", "Together these used 28 vCPU-hours."]}}